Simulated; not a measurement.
{"property": "capture of carriers at a defect's level", "host": "anatase TiO₂", "formula": "TiO2", "space_group": "I4_1/amd", "defect": "Ni on a site of Ti", "symbol": "Ni_Ti", "level": "(0/-1)", "series": ["Capture at the levels of Ni_Ti in anatase TiO₂", "Capture at the (0/-1) level of Ni_Ti in anatase TiO₂, alone and with a neighbouring defect", "Capture at the (0/-1) level of defects on a site of Ti in anatase TiO₂", "Capture at the (0/-1) level of Ni on a cation's site, in several hosts"], "method": "Every value is calculated by DFT, and not measured, in our plane-wave PAW DFT code. Each is under its method's name: the screened hybrid HSE06; DD-r²SCAN, which is r²SCAN with a share of 1/ε∞ = 0.166 of unscreened exact exchange; the middle-range hybrid HISS; or plain r²SCAN, whose gap is too narrow. The cell has 162 sites, on r²SCAN's lattice, with one mean-value k-point and smooth cutoffs centred on 510 eV (HSE06 and HISS) and 540 eV (DD-r²SCAN and r²SCAN). Each charge's start came from a search of many sites, shapes and spins in r²SCAN and HSE06. HSE06 relaxed those starts. To find two states that a downhill path joins, one charge's structure is then given the other charge and relaxed. Each method relaxed both states at those spins, and followed each along the line through the minima, with closed shells kept unpolarised. Lower electronic states were searched for at both minima's structures, and not at the other points. The points take a looser SCF tolerance than the default, which moved a test's energy by under 0.2 meV. Where the carrier leaves its orbital on the defect, the difference of the two curves is extended as a straight line. Levels have Kumagai and Oba's correction (Phys. Rev. B 89, 195205), and count from that method's own band edges. The ions beyond the cell are added, as a second vibration that a point charge displaces, to the relaxation energies, Huang–Rhys factors, light, barriers and cross-sections. Cross-sections follow Alkauskas, Yan and Van de Walle (Phys. Rev. B 90, 075202), on each method's anharmonic curves. All take HSE06's electron–phonon coupling with the bands within 26 meV of the edge, uncorrected for the cell's charge, and a point charge's Sommerfeld factor at HSE06's harmonic mean mass. That analysis is by our own code. There is no spin–orbit coupling, dispersion term, vibrational entropy or narrowing of the gap by vibrations.", "lab_check": {"result": "This kind missed most of the marks that were set before it was compared with measurements. Only its levels passed. The figures are HSE06's, mostly for Si, Ge and GaN, and no gate oxide or silicon nitride was checked.", "levels": "Passed in HSE06 and DD-r²SCAN, and missed in the other two. 55 of 57 were found, and missed by 0.13 eV on average (10% of the gap), and by up to 0.67. DD-r²SCAN's missed by 0.13, HISS's by 0.18 and r²SCAN's by 0.28. Differences within a host missed by 0.14 eV, which is 90% of their mean size, though those over 0.2 eV had the right sign in 93% of pairs. The only three in oxides (Ga₂O₃ and ZnO) were all about 0.4 eV too shallow (34 to 71% of their depth). HSE06's gaps of GaN and AlN are 8% too narrow, and the other hybrids' 5 to 16% too wide. Oxides' gaps may be further off.", "relaxation_energies": "Missed. 20 were too large by 0.17 eV on average (53% of the measured mean), as an offset and not a factor, and the other hybrids' were larger still. In GaN about 0.07 eV of that comes from how the measured ones are defined. Changes within a host were good to 28%, and those over 0.1 eV had the right sign in 96% of pairs. Ten phonon energies were 37% too low, largely as they leave out the ions beyond the cell.", "light": "Missed. All 16 energies were too low, by 0.45 eV on average (17%; DD-r²SCAN's missed by 12% and HISS's by 11%) and by up to 1.3 in ZnO, though changes over 0.2 eV within a host all had the right sign. Ten widths in GaN were within 11% on average, but their order was unreliable.", "cross_sections": "Missed badly. 30 of 44 got a value. The 16 that release under three times their relaxation energy were off by a median factor of 10, and by up to 10⁵. The other 14 were off by a median factor of about 6,000, and by up to 10¹⁰ or more, nearly all too low, as were all 7 at attractive centres.", "barriers": "Missed. The cross-sections' own had a value for only 11, which missed by 0.02 eV on average, or as much as their size. Of the 16 classical barriers on the curves, 8 were under 0.1 eV, and the rest were 0.12 to 2.3 eV. So a high barrier or a small cross-section here doesn't show that the real capture is slow."}, "known_error": "A random sample, of 69 levels of 25 defects, was repeated in HSE06 in a cell about twice as large, at one k-point. In gaps over 2 eV the levels moved by 0.3% of the gap on average, the relaxation energies by 1.5% of their mean and the barriers by 5% of theirs. In narrower gaps those were 1.3%, 7% and 27%, the last mostly in a few cases. Cross-sections typically moved under twofold, but at worst by over 10⁵ (in Ge). By the later, fuller set of those repeats, about one in nine distances between the minima, and one in seven Huang–Rhys factors, moved by 10% or more. Searching 26 crossings in all coordinates changed their barriers by about 20% of their mean, and lowered 5 by over 0.1 eV. In a small cell, VASP's HSE06 repeated 172 sums of the two relaxation energies to 0.3% of their mean in the wider gaps, and to 0.5% in the narrower. In one more it ended in another electronic state, and was 55% higher. A barrier that rests on an extended curve is rough. Searching 47 defects again, with three times the random moves, found a state that was over 0.1 eV lower at 5 of their 154 stable charges (3%), all in oxides.", "definitions": "Q is the mass-weighted distance along the straight line from the higher charge's minimum (x = 0) to the lower's (x = 1). A charge's relaxation energy is its energy at the other's structure above its own minimum. Its phonon energy is from the cell's curvature along Q about that minimum, and its Huang–Rhys factor counts the phonons in its relaxation. A barrier on the curves is the least classical energy at which the two states meet, with the carrier at its band's edge. Tunnelling or a crossing off the line can make a real activation energy far lower, and a repulsive centre's field adds to it. Marcus's is (released − λ)²/4λ, for the mean relaxation energy λ, where the two are within twofold. A capture is inverted if it releases more than the final charge's relaxation energy. Light's energies are vertical ones, between the level and that band's edge. They're given where they lie in the gap and both charges keep the carrier on the defect, and don't show that it glows. A width is at half height, for a Gaussian. It takes one vibration along the line for all those in the cell, and so is narrower than they would give wherever soft and stiff ones both take part. A cross-section is for direct capture by many phonons alone, into one final structure, and is the coefficient over √(3kT/m), with the density-of-states mass. It leaves out capture through excited or hydrogen-like states, other vibrations, Auger capture and light, so a real one can be far larger. The carrier is taken to be in its band, though many oxides trap holes by themselves. A host's atom between the sites, with an empty site beside it, has sometimes just swung aside by about 1 Å, with its bonds whole. A small v is a vacancy.", "notes_with_values_in_HSE06_unless_they_name_another_method": ["In this host HSE06 traps a hole with no defect, about 0.51 eV from its band's edge. So a defect binds one only by as much as its level is deeper than that.", "Some of these results are doubtful; see the notes after them."], "band_gap_eV": {"HSE06": 3.68, "DD-r²SCAN": 3.97, "HISS": 4.47, "r²SCAN": 2.52}, "level_above_valence_band_eV": {"HSE06": 1.1, "DD-r²SCAN": 1.24, "HISS": 1.29, "r²SCAN": 0.98}, "distance_between_the_minima_u½Å": {"HSE06": 1.36, "DD-r²SCAN": 1.35, "HISS": 1.41, "r²SCAN": 1.22}, "longest_move_of_an_atom_Å": {"HSE06": 0.1, "DD-r²SCAN": 0.1, "HISS": 0.11, "r²SCAN": 0.09}, "part_of_each_relaxation_energy_from_ions_beyond_the_cell_eV": 0.24, "states": [{"charge": 0, "net_spin_μB": 0, "structure_in_HSE06": "One Ni lies on a 6-fold site of Ti, with 6 O at 1.85 to 1.89 Å.", "relaxation_energy_eV": {"HSE06": 0.92, "DD-r²SCAN": 0.92, "HISS": 1.03, "r²SCAN": 0.75}, "phonon_energy_meV": {"HSE06": 56, "DD-r²SCAN": 57, "HISS": 59, "r²SCAN": 54}, "Huang_Rhys_factor": {"HSE06": 14.0, "DD-r²SCAN": 14.0, "HISS": 16.0, "r²SCAN": 12.0}}, {"charge": -1, "net_spin_μB": 1, "structure_in_HSE06": "One Ni lies on a 6-fold site of Ti, with 6 O at 1.85 to 1.99 Å.", "relaxation_energy_eV": {"HSE06": 0.97, "DD-r²SCAN": 0.98, "HISS": 1.1, "r²SCAN": 0.79}, "phonon_energy_meV": {"HSE06": 58, "DD-r²SCAN": 58, "HISS": 60, "r²SCAN": 56}, "Huang_Rhys_factor": {"HSE06": 15.0, "DD-r²SCAN": 15.0, "HISS": 17.0, "r²SCAN": 12.0}}], "electron_capture": {"reaction": "Ni_Ti(0) + e⁻ → Ni_Ti(-1)", "centre": "neutral", "energy_released_eV": {"HSE06": 2.58, "DD-r²SCAN": 2.74, "HISS": 3.17, "r²SCAN": 1.55}, "barrier_rests_on_an_extended_curve_in": "HSE06, DD-r²SCAN and HISS", "Marcus's_barrier_eV": {"HSE06": 0.7, "DD-r²SCAN": 0.84, "HISS": 1.04, "r²SCAN": 0.2}, "emitted_light_eV": {"HSE06": 1.6, "DD-r²SCAN": 1.76, "HISS": 2.08, "r²SCAN": 0.76}, "its_width_at_0_K_eV": {"HSE06": 0.61, "DD-r²SCAN": 0.61, "HISS": 0.65, "r²SCAN": 0.55}, "absorbed_light_that_frees_the_carrier_eV": {"HSE06": 3.49, "DD-r²SCAN": 3.66, "HISS": 4.21, "r²SCAN": 2.3}, "doubts_on_the_cross_section": "The coupling along the line is very weak, as it is where symmetry forbids it, so other vibrations, or a band just past the edge, may carry the capture.", "direct_multiphonon_cross_section_at_300_K_cm²": {"HSE06": "under 1e-24", "DD-r²SCAN": "under 1e-24", "HISS": "under 1e-24", "r²SCAN": 1.5e-21}, "in_HSE06": {"coupling_eV_per_u½Å": 0.0001, "coupling_taken_at": "Ni_Ti(-1)", "Sommerfeld_factor_at_300_K": 1.0}}, "hole_capture": {"reaction": "Ni_Ti(-1) + h⁺ → Ni_Ti(0)", "centre": "attractive", "energy_released_eV": {"HSE06": 1.1, "DD-r²SCAN": 1.24, "HISS": 1.29, "r²SCAN": 0.98}, "barrier_on_the_curves_eV": {"HSE06": 0.01, "DD-r²SCAN": 0.03, "HISS": 0.02, "r²SCAN": 0.02}, "Marcus's_barrier_eV": {"HSE06": 0.01, "DD-r²SCAN": 0.02, "HISS": 0.01, "r²SCAN": 0.01}, "emitted_light_eV": {"HSE06": 0.18, "DD-r²SCAN": 0.31, "HISS": 0.26, "r²SCAN": 0.23}, "absorbed_light_that_frees_the_carrier_eV": {"HSE06": 2.07, "DD-r²SCAN": 2.21, "HISS": 2.39, "r²SCAN": 1.76}, "doubts_on_the_cross_section": "The coupling along the line is very weak, as it is where symmetry forbids it, so other vibrations, or a band just past the edge, may carry the capture. An attractive centre often captures much faster through its hydrogen-like states.", "direct_multiphonon_cross_section_at_300_K_cm²": {"HSE06": 1.8e-17, "DD-r²SCAN": 1.2e-17, "HISS": 1.6e-17, "r²SCAN": 1.3e-17}, "its_range_among_the_hybrids_in_decades": 0.2, "in_HSE06": {"coupling_eV_per_u½Å": 0.001, "coupling_taken_at": "Ni_Ti(0)", "Sommerfeld_factor_at_300_K": 4.2, "coefficient_at_300_K_cm³_per_s": 1.7e-10, "cross_section_cm²": {"150 K": 3.5e-17, "450 K": 1.2e-17}, "its_activation_energy_near_300_K_eV": -0.03}}, "agreement_between_methods": {"the_level_lies": {"in the gap's lower half": "HSE06, DD-r²SCAN, HISS and r²SCAN"}, "the_lower_barrier_on_the_curves_is": {"the hole's": "HSE06, DD-r²SCAN, HISS and r²SCAN"}, "the_electron's_capture_is": {"inverted": "HSE06, DD-r²SCAN, HISS and r²SCAN"}, "the_hole's_capture_is": {"inverted": "HSE06, DD-r²SCAN, HISS and r²SCAN"}, "range_of_λ_among_the_hybrids_as_percent_of_its_mean": 12}, "atoms_in_HSE06": {"orbital_that_takes_the_carrier": "By Löwdin's projections at x = 0.5 and one k-point, which can make like atoms differ, it has 49% on Ni1 (mostly d), 9% on O3 (mostly p), 9% on O6 (mostly p), 9% on O4 (mostly p) and 9% on O5 (mostly p), and 1% on the half of the atoms that is furthest from the defect.", "bonds_and_near_distances_that_change_most_Å_from_0_to_-1": ["O3–Ni1 1.885 → 1.987", "O6–Ni1 1.887 → 1.988", "O4–Ni1 1.885 → 1.984", "O5–Ni1 1.887 → 1.985", "Ti2–O6 1.938 → 1.855", "O5–Ti1 1.938 → 1.856"], "columns": "atom | place at x = 0, in Å from the defect's middle | move to x = 1, in Å | moments at x = 0 and 1, in μB | Bader charges likewise", "nearest_atoms": ["Ni1 | 0.00 0.00 0.00 | 0.00 0.00 0.00 | 0.00 0.91 | 1.67 1.59", "O1 | 0.00 0.00 1.85 | 0.00 0.00 0.00 | 0.00 -0.04 | -1.09 -1.12", "O2 | 0.00 0.00 -1.85 | 0.00 0.00 0.00 | 0.00 -0.05 | -1.09 -1.12", "O3 | -1.85 0.00 0.35 | -0.10 0.00 0.04 | 0.00 0.03 | -1.10 -1.15", "O4 | 0.00 1.85 -0.35 | 0.00 0.09 -0.04 | 0.00 0.03 | -1.10 -1.15", "O5 | 0.00 -1.85 -0.35 | 0.00 -0.09 -0.04 | 0.00 0.03 | -1.10 -1.15", "O6 | 1.85 0.00 0.35 | 0.09 0.00 0.04 | 0.00 0.03 | -1.10 -1.15", "Ti1 | 0.00 -3.75 0.04 | 0.00 -0.01 -0.03 | 0.00 0.01 | 2.45 2.44", "Ti2 | 3.75 0.00 -0.04 | 0.01 0.00 0.03 | 0.00 0.01 | 2.45 2.44"]}, "curves_in_HSE06": {"columns": "x | Q in u½Å | the cell's energy in eV above its own minimum, of Ni_Ti(0) | of Ni_Ti(-1). Brackets mark a point that the curve leaves out, as one charge's electrons are changing their state there or before it, and a dash one that wasn't obtained.", "points": ["-1.84 | -2.49 | 2.618 | –", "-1.37 | -1.86 | 1.413 | –", "-0.91 | -1.24 | 0.609 | (2.536)", "-0.45 | -0.61 | 0.145 | 1.539", "0.00 | 0.00 | 0.000 | 0.729", "0.25 | 0.34 | 0.043 | 0.409", "0.50 | 0.68 | 0.171 | 0.182", "0.75 | 1.02 | 0.382 | 0.045", "1.00 | 1.36 | 0.675 | 0.000", "1.44 | 1.95 | 1.378 | 0.141", "1.90 | 2.58 | 2.377 | 0.603", "2.37 | 3.22 | (3.588) | 1.405", "2.86 | 3.88 | (4.947) | 2.607"]}, "host_crystal": {"primitive_cell_Å": ["-3.7775 0.0000 0.0000", "0.0000 -3.7775 0.0000", "1.8888 1.8888 4.7904"], "supercell_matrix": [[2, -1, 2], [1, -2, -2], [4, 1, 1]], "nearest_image_Å": 12.8, "means_over_directions_in_r²SCAN": {"optical_permittivity": 6.02, "static_permittivity": 47.8, "mean_longitudinal_optical_phonon_meV": 100}, "masses_of_one_band_and_valley_in_HSE06": {"electron": {"density_of_states": 0.86, "harmonic_mean": 0.61}, "hole": {"density_of_states": 1.5, "harmonic_mean": 1.4}}}, "notes_on_the_results": {"notes_with_values_in_HSE06_unless_they_name_another_method": ["The search for starts, in HSE06 or r²SCAN, met a state well under its own lowest Ni_Ti(0), at this charge or another, in which the host had rearranged further or another defect had formed. That state wasn't taken as a start."]}, "run_times": ["HSE06 relaxation and search for lower electronic states in our DFT code, 3 runs (162 atoms): 34 to 43 s each on one H100.", "HSE06 in our DFT code: both charges' relaxations, the points of both curves, and the searches for lower electronic states (162 atoms): 265 s on one H100.", "HSE06 relaxation of the perfect supercell, and band edges in the primitive cell, in our DFT code (162 atoms): 15 s on one H100.", "HSE06 electron–phonon couplings with the band edges in our DFT code (162 atoms): 177 s on one H100.", "DD-r²SCAN in our DFT code: both charges' relaxations, the points of both curves, and the searches for lower electronic states (162 atoms): 310 s on one H100.", "DD-r²SCAN relaxation of the perfect supercell, and band edges in the primitive cell, in our DFT code (162 atoms): 18 s on one H100.", "HISS in our DFT code: both charges' relaxations, the points of both curves, and the searches for lower electronic states (162 atoms): 317 s on one H100.", "HISS relaxation of the perfect supercell, and band edges in the primitive cell, in our DFT code (162 atoms): 43 s on one H100.", "r²SCAN in our DFT code: both charges' relaxations, the points of both curves, and the searches for lower electronic states (162 atoms): 1,602 s on 32 vCPUs (AMD EPYC 9755).", "r²SCAN relaxation of the perfect supercell, and band edges in the primitive cell, in our DFT code (162 atoms): 27 s on 32 vCPUs (AMD EPYC 9755)."]}